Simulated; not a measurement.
{"formula": "Ru4H3BC12O12", "space_group": "Cm", "property": "effective masses", "method": {"name": "r²SCAN+rVV10 without spin–orbit coupling or phonons, as the bare bands' conductivity masses, averaged over each edge's carriers at 300 K", "program": "The DFT code and BoltzTraP2 26.3.1"}, "notes": ["A carrier's mass is the harmonic mean over directions.", "The distance to the next band is the least at one k-point, among the states within 0.1 eV of the edge.", "A density-of-states mass gives the effective density of states at 300 K, and can lie under the conductivity mass where a band isn't parabolic.", "Values are capped at 50 mₑ. A heavier mass is only rough, and the interpolation's noise can make it far too light.", "Coordinates of k are in the reciprocal axes of the conventional cell.", "The remaining notes are on the crystal's structure and ground state.", "In a crystal of molecules, the gap in r²SCAN+rVV10 was typically 35 to 45% narrower than by G₀W₀ in our tests."], "structure": {"cell": {"a": 10.231, "b": 15.39, "c": 6.317, "beta": 112.22}, "sites": [["Ru", "2a", 0, 0, 0], ["Ru", "2a", 0.4412, 0, 0.2861], ["Ru", "4b", 0.2176, 0.0949, 0.3391], ["H", "2a", 0.1226, 0, 0.8659], ["H", "2a", 0.2107, 0, 0.5108], ["H", "2a", 0.3248, 0, 0.9979], ["B", "2a", 0.2211, 0, 0.0829], ["C", "2a", 0.5404, 0, 0.6062], ["C", "2a", 0.8981, 0, 0.1952], ["C", "4b", 0.0509, 0.4062, 0.2439], ["C", "4b", 0.0661, 0.1515, 0.3908], ["C", "4b", 0.2288, 0.178, 0.127], ["C", "4b", 0.3626, 0.145, 0.6], ["C", "4b", 0.388, 0.4085, 0.8159], ["O", "2a", 0.6011, 0, 0.8005], ["O", "2a", 0.8378, 0, 0.3154], ["O", "4b", 0.1174, 0.3493, 0.2254], ["O", "4b", 0.2368, 0.2236, -0.0105], ["O", "4b", 0.3157, 0.3554, 0.7069], ["O", "4b", 0.4471, 0.1781, 0.7528], ["O", "4b", 0.4788, 0.309, 0.4174]], "relaxed_in": "r²SCAN+rVV10", "starting_structure": "a measured one from the Crystallography Open Database"}, "values": {"electron_mass_mₑ": 11, "electron_masses_by_direction_mₑ": {"at 11° from the normal to the bc plane": 5.8, "along b": 15, "at 11° from c": 34}, "electron_density_of_states_mass_mₑ": 10, "effective_density_of_conduction_states_at_300_K_per_cm3": 8e+20, "conduction_bottom_at": "near k = (0.25, 0, −0.33)", "distance_to_the_next_conduction_band_eV": 0.13, "hole_mass_mₑ": 47, "hole_masses_by_direction_mₑ": {"at 6° from the normal to the bc plane": 32, "along b": 39, "at 6° from c": "over 50"}, "hole_density_of_states_mass_mₑ": 18, "effective_density_of_valence_states_at_300_K_per_cm3": 2e+21, "valence_top_at": "zone-boundary point k = (0, 1, 0)", "distance_to_the_next_valence_band_eV": 0.06}, "ground_state": {"method": "r²SCAN+rVV10", "program": "dft", "energy_above_hull_meV_per_atom": 326, "magnetic_order": "none"}, "notes_on_the_results": {"notes": ["Holes, whose edge lies at the zone-boundary point k = (0, 1, 0): 31.8 mₑ at 6° from the normal to the bc plane, 39.0 along b and 140 at 6° from c, with a harmonic mean of 46.7. Their density-of-states mass, with all bands and valleys, is 18.3 mₑ. At the edge's own wavevector, the next band lies 0.06 eV lower. Among the states within 0.1 eV of the edge, that vertical distance is no smaller.", "The remaining notes are on the crystal's structure and ground state.", "Its volume ends 6% smaller than in the measured structure from which it began. The calculation leaves out thermal and zero-point expansion."], "on_the_method": {"known_error": "We have no test on crystals of molecules or on bands as narrow as its electrons' and holes', whose masses depend strongly on the functional, and whose real carriers often hop as small polarons."}}, "run_times": {"this_property": ["r²SCAN+rVV10 single point with band energies, 5 runs (32 atoms, 24 k-points): from 8 s (bands at 1 k-point) to 99 s (bands at 183 k-points) on 16 vCPUs, summing to 4.5 min.", "BoltzTraP2, band interpolation and Boltzmann transport (32 atoms, 5 bands, 187 irreducible k-points): 2 s on 4 vCPUs (AMD EPYC).", "Together these used 71 vCPU-minutes."]}}